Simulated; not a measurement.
{"formula": "FeF2", "space_group": "C2/m", "property": "magnetic ordering temperature, exchange couplings and magnons", "method": {"name": "r²SCAN+U (U = 2.5 eV on Fe) fit to collinear orders' energies, with a classical Monte Carlo", "program": "The DFT code and UppASD 6.0.2", "known_error": "On oxides and fluorides with a U it was mostly too low, and came within a quarter of the measured ordering temperature for 7 of 9 in our first test but only 1 of 11 in a second, where it gave 0.1 to 2 times the measured one, and it was far too high for a ferromagnetic iodide."}, "notes": ["The couplings are from the energies of collinear orders, with the relaxed crystal held. 16 runs were made, in cells of up to 18 atoms. The k-meshes have 40 to 80 points.", "In a ferrimagnet the Curie–Weiss temperature describes only the susceptibility far above the transition, and says little about the transition itself.", "The Curie–Weiss temperature is much rougher than an ordering temperature, and can have the wrong sign where couplings compete.", "A coupling's neighbours are the number of such pairs that an atom of its first site has, on average.", "With the same couplings, quantum spins S would have mean-field and Curie–Weiss temperatures (S + 1)/S times as large as these classical ones.", "With a U the couplings and magnons may still be too strong. Classical spins order too low, which can hide that in the temperature.", "An element's sites are numbered as they come in the structure.", "The remaining notes are on the crystal's structure and ground state.", "In our tests on five chlorides and bromides, the gap in r²SCAN with a U was up to 1.5 eV too narrow. We have tested no fluoride, whose gap may be several eV too narrow.", "r²SCAN+U can choose the wrong magnetic order, or give one to a crystal that really has none."], "caution": "Some of these results are doubtful; see the notes after them.", "values": {"curie_temperature_K": 43, "mean_field_temperature_K": 60, "curie_weiss_temperature_K": -40, "model_keeps_the_order": true, "magnon_bandwidth_meV": 11, "spin_wave_stiffness_meV_Å2": 43, "exchange_stiffness_pJ_per_m": 0.6, "mean_spins_with_what_they_induce_μB": {"Fe1": 4.0, "Fe2": 4.0}, "chief_couplings": [{"pair": "Fe2–Fe2", "distance_Å": 3.2, "neighbours": 2, "spins": "parallel", "J_meV": 1.11}, {"pair": "Fe2–Fe2", "distance_Å": 3.33, "neighbours": 2, "spins": "parallel", "J_meV": 0.54}, {"pair": "Fe2–Fe2", "distance_Å": 4.67, "neighbours": 1, "spins": "parallel", "J_meV": -0.31}, {"pair": "Fe1–Fe1", "distance_Å": 3.33, "neighbours": 2, "spins": "parallel", "J_meV": 0.56}, {"pair": "Fe1–Fe1", "distance_Å": 4.7, "neighbours": 2, "spins": "parallel", "J_meV": -0.06}, {"pair": "Fe1–Fe2", "distance_Å": 3.71, "neighbours": 4, "spins": "opposed", "J_meV": -2.4}, {"pair": "Fe1–Fe2", "distance_Å": 3.71, "neighbours": 4, "spins": "opposed", "J_meV": -2.39}]}, "measured": ["Measured on FeF2 (amorphous): Curie temperature 21 K.", "Measured on FeF2 (phase not stated): Curie-Weiss temperature -117 K (body-centred tetragonal magnetic ion lattice).", "Measured on FeF2 (rutile, P42/mnm): Curie-Weiss temperature -117 K (Curie-Weiss fit above about 100 K).", "Measured on FeF2 (P42/mnm): highest magnon energy 9.79 meV (by inelastic neutron scattering)."], "structure": {"cell": {"a": 14.701, "b": 3.327, "c": 4.701, "beta": 95.23}, "sites": [["Fe", "2a", 0, 0, 0], ["Fe", "4i", 0.3405, 0, 0.4551], ["F", "4i", 0.0912, 0, 0.3408], ["F", "4i", 0.2378, 0, 0.7141], ["F", "4i", 0.4311, 0, 0.1647]], "relaxed_in": "r²SCAN+U (U = 2.5 eV on Fe)", "starting_structure": "a calculated one from the Alexandria database"}, "ground_state": {"method": "r²SCAN+U", "program": "dft", "energy_above_hull_meV_per_atom": 39, "magnetic_order": "ferrimagnetic"}, "notes_on_the_results": {"notes": ["They are fitted to E = −Σ J e·e over pairs of unit vectors, so a positive J favours parallel spins. There are 7 couplings, out to 4.7 Å, which take in those of longer bonds. The fit has no separate term for one bond within that reach, at 4.70 Å, so its coupling is either missing or taken in by others. The model lacks a coupling between spins two steps apart along a row of neighbours, at 6.7 Å, which no order in a merely doubled cell can show. The fit misses the energies by 0.02 meV per spin, where those energies span 13 meV per spin.", "All of one atom's couplings add up to: Fe1 +20.2, Fe2 +12.6 meV. In such a sum each counts as positive where it favours this order. In the model, parallel spins lie 13 meV per spin above this order, with the structure held.", "In the model this order is stable against every small turn, so no spiral, canting or other order lies lower. But the coupling that the model lacks, two steps along a row, can turn such an order into a spiral, and usually lowers the ordering temperature. So a spiral isn't ruled out for the crystal.", "The magnons are from linear spin-wave theory without anisotropy. Their stiffness is the geometric mean of three principal values that run from 39 to 53 meV Å².", "The remaining notes are on the crystal's structure and ground state.", "The crystal lies 39 meV per atom above another structure of this formula, a measured one (COD 9007536) in space group P4_2/mnm."]}, "run_times": {"this_property": ["r²SCAN+U single point, 10 runs (spin-polarised): from 13 s (9 atoms, 80 k-points) to 24 s (18 atoms, 40 k-points) on 4 vCPUs (AMD EPYC), summing to 3.0 min.", "r²SCAN+U single point, 6 runs (18 atoms, spin-polarised): from 8 s (48 k-points) to 19 s (45 k-points) on 16 vCPUs (AMD EPYC), summing to 73 s.", "UppASD, classical Heisenberg Monte Carlo temperature scan with the model's ground state and spin waves (3 spins and 15 couplings per cell, supercells of some thousands of spins): 32 s on 16 vCPUs (AMD EPYC).", "Together these used 40 vCPU-minutes."]}}